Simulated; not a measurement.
{"formula": "C10H7Br3N2O", "space_group": "P-1", "property": "refractive index and optical absorption", "method": {"name": "r²SCAN+rVV10 by independent particles, moved to HSE06's gap, without excitons, local fields, phonons or spin–orbit coupling", "program": "dft", "known_error": "In our tests on three crystals of molecules or rare-gas atoms the refractive index was 6 to 9% too high, partly because their relaxed cells are denser than the measured ones."}, "notes": ["Local fields, which are strong in a molecule or a molecular ion, would lower the index most along its bonds, and can halve the birefringence, though they hardly changed a carbonate's.", "The onsets rest on HSE06's gap, which is too narrow in such crystals, and leave out excitons, which lower a real edge and so take back much of that error, or reverse it. In our two tests, that gap lay 0.3 and 0.4 eV above the measured edge of absorption.", "Coordinates of k are in the reciprocal axes of the conventional cell.", "The remaining notes are on the crystal's structure and ground state.", "In a crystal of molecules, the gap in r²SCAN+rVV10 was typically 35 to 45% narrower than by G₀W₀ in our tests."], "structure": {"cell": {"a": 7.439, "b": 7.77, "c": 10.699, "alpha": 86.23, "beta": 88.37, "gamma": 65.81}, "sites": [["C", "2i", 0.0366, 0.1519, 0.3141], ["C", "2i", 0.1092, 0.9125, 0.7145], ["C", "2i", 0.1145, 0.0084, 0.8273], ["C", "2i", 0.1199, 0.7284, 0.5042], ["C", "2i", 0.1327, 0.6311, 0.395], ["C", "2i", 0.2059, 0.1223, 0.2281], ["C", "2i", 0.2709, 0.7894, 0.525], ["C", "2i", 0.2876, 0.597, 0.3132], ["C", "2i", 0.4293, 0.7568, 0.4426], ["C", "2i", 0.4343, 0.6606, 0.3383], ["H", "2i", 0.0199, 0.9497, 0.1177], ["H", "2i", 0.0189, 0.5822, 0.3785], ["H", "2i", 0.1556, 0.1261, 0.8057], ["H", "2i", 0.2621, -0.0101, 0.182], ["H", "2i", 0.2978, 0.5215, 0.2297], ["H", "2i", 0.3232, 0.1415, 0.275], ["H", "2i", 0.4601, 0.1916, 0.5385], ["O", "2i", 0.3878, 0.949, 0.6512], ["N", "2i", 0.034, 0.2392, 0.4163], ["N", "2i", 0.2587, 0.8871, 0.6317], ["Br", "2i", 0.1219, 0.3172, 0.0881], ["Br", "2i", 0.3287, 0.836, 0.9411], ["Br", "2i", 0.3548, 0.3902, 0.7768]], "relaxed_in": "r²SCAN+rVV10", "starting_structure": "a measured one from the Crystallography Open Database"}, "values": {"refractive_index_at_long_wavelengths": 1.97, "electronic_permittivity": 3.88, "refractive_index_at_589_nm": 2.09, "refractive_index_at_589_nm_by_polarisation": {"at 42° from b": 1.75, "at 26° from a": 2.13, "at 27° from c": 2.34}, "birefringence_at_long_wavelengths": 0.461, "birefringence_at_589_nm": 0.59, "abbe_number": 8.7, "onset_of_direct_absorption_at_1_per_μm_eV": 3.04, "onset_above_band_gap_eV": 0.03, "onset_of_direct_absorption_at_10_per_μm_eV": 3.08, "direct_absorption_at_589_nm_per_μm": 0, "efficiency_of_an_ideal_solar_cell_0.5_μm_thick_by_direct_absorption_percent": 4.1}, "ground_state": {"method": "r²SCAN+rVV10", "program": "dft", "energy_above_hull_meV_per_atom": 363, "magnetic_order": "none"}, "notes_on_the_results": {"notes": ["Every transition is moved up by 0.67 eV, which makes the least direct gap 3.04 eV, as in HSE06. The band gap in HSE06 is 3.01 eV, and without phonons nothing is absorbed between the two.", "The transition across r²SCAN+rVV10's least direct gap, at a point near k = (−0.05, 0.38, 0.29), is weak: its Kane energy 2|p|²/m is 0.49 eV, as a mean over polarisations. The first transition at that point whose mean Kane energy is 1 eV or more lies 0.93 eV higher. But absorption is strong just above that gap, so the transition across the least direct gap doesn't describe the edge.", "Some polarisation reaches 1 per μm at 3.04 eV, and at 3.75 eV all of them do, a spread of 0.71 eV. The first polarisation lies at 42° from a and the last at 41° from b, 83° apart.", "Up to 10 eV, the mean ε₂, smoothed by 0.1 eV, has peaks of 1.8 at 3.2 eV, 5.9 at 4.0 eV, 2.6 at 6.7 eV and 3.9 at 9.5 eV.", "Sunlight (AM1.5G) offers 1.8 mA/cm² above the band gap of 3.01 eV, of which a film 500 nm thick on a mirror, with no reflection at its front, absorbs 1.6. With only the radiative loss of a perfect absorber with that gap, a film's efficiency would be 4.1%."]}, "run_times": {"this_property": ["HSE06 single point with band energies (46 atoms, 18 k-points, bands at 7 k-points): 37 s on 32 vCPUs (Intel Xeon).", "r²SCAN+rVV10 single point with independent-particle optics (46 atoms, 40 k-points, 210 bands, k·p interpolation between the k-points): 1.7 min on 16 vCPUs (Intel Xeon).", "r²SCAN+rVV10 single point with independent-particle optics (46 atoms, 40 k-points, 1 k-point for the optics, 63 empty bands): 35 s on 16 vCPUs (Intel Xeon).", "Together these used 56 vCPU-minutes."]}}